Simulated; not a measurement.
{"formula": "FeCu3Zn4", "space_group": "P4/mmm", "property": "Bader charges", "method": {"name": "r²SCAN, with Bader's analysis of the density", "program": "our DFT code", "known_error": "In our tests on over 100 crystals, our DFT code's and VASP's mean charges of an element differed by 0.01 e in the median, and by about 0.3 e at most, in perchlorates, where our DFT code's match a calculation with all the electrons."}, "notes": ["Sites are numbered by element in the order of the structure's list, and are given only where an element's atoms differ by 0.05 e or more.", "A Bader charge is not an oxidation state: in a salt it's usually smaller, and in an alloy it also counts how the atoms share the space.", "Our own script averages the atoms' charges, and gives any maximum of the density on a bond between two like atoms of a non-metal or metalloid to those atoms.", "Electrons between the atoms, as in an electride, count as an atom's unless the density has a maximum there.", "The remaining notes are on the crystal's structure and ground state.", "r²SCAN puts the magnetic metals Cr, Fe and Co too low in energy beside many of their compounds, so one that has been made can seem unstable, most of all where that element is among its competing phases.", "r²SCAN can give a metal moments that are too large, or that the real one lacks, and can choose the wrong order."], "caution": "The crystal's structure or ground state is in some doubt; see the notes after the results.", "structure": {"cell": {"a": 2.638, "c": 14.35}, "sites": [["Fe", "1a", 0, 0, 0], ["Cu", "1b", 0, 0, 0.5], ["Cu", "2g", 0, 0, 0.2529], ["Zn", "2h", 0.5, 0.5, 0.1287], ["Zn", "2h", 0.5, 0.5, 0.3763]], "relaxed_in": "r²SCAN", "starting_structure": "a calculated one from the Alexandria database"}, "values": {"mean_charges_e": {"Fe": 0.12, "Cu": -0.15, "Zn": 0.08}, "charges_of_unlike_sites_e": {"Zn1": 0.01, "Zn2": 0.15}, "mean_basin_volumes_Å3": {"Fe": 12.6, "Cu": 12.5, "Zn": 12.4}}, "ground_state": {"method": "r²SCAN", "program": "our DFT code", "energy_above_hull_meV_per_atom": 31, "magnetic_order": "antiferromagnetic", "kind_of_order_is_decided_in_this_method": false}, "notes_on_the_results": {"notes": ["The remaining notes are on the crystal's structure and ground state.", "The magnetic order is undecided, since the lowest states are too close to rank with confidence."]}, "run_times": {"this_property": ["Our DFT code, r²SCAN single point with Bader charges (16 atoms, 450 k-points, spin-polarised): 41 s on 16 vCPUs (AMD EPYC)."]}}